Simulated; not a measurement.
{"formula": "TbScO3", "space_group": "Pnma", "property": "an insulator's optical gap, which is its quasiparticle gap less the exciton's binding", "method": {"name": "G₀W₀ with the Bethe–Salpeter equation, starting from the crystal as relaxed in r²SCAN", "program": "dft", "as_run": ["Optical gap by G₀W₀ and the Bethe–Salpeter equation, in the DFT code, from r²SCAN's states on its structure from r²SCAN. Spin–orbit coupling, phonons and the ions' screening are left out."], "by_quantity": ["optical gap: G₀W₀ and the Bethe–Salpeter equation, for the lowest exciton, which may be dark or indirect"], "in_general": "The lowest singlet exciton's binding energy is taken off G₀W₀'s gap from r²SCAN, which copper can make 1 eV too low. Spin–orbit coupling, phonons and the ions' screening are left out. The result missed 45 measured optical gaps above 3 eV by 0.4 eV on average, against HSE06's 0.8. It was 0.3 eV too high in d⁰ and f⁰ oxides under 5 eV, probably partly because our basis is incomplete, and averaged 0.3 too low above 5 eV. The DFT code calculates the quasiparticle levels and solves the equation. Our own scripts extrapolate both in k-points and basis, subtract the binding from the gap, and use the Wannier–Mott formula for an exciton that is too wide.", "caveats": ["No parameter was fitted to measurement, but r²SCAN is G₀W₀'s usual start here because it came nearest to measured gaps in tests, which may have included this crystal.", "Our PAW files hold the 4f electrons of Tb in the core, as those of a trivalent ion, so its 4f moments and levels are left out unless a method treats that shell by name."]}, "notes": ["Optical gap by G₀W₀ and the Bethe–Salpeter equation, in the DFT code, from r²SCAN's states on its structure from r²SCAN. Spin–orbit coupling, phonons and the ions' screening are left out.", "The 4f electrons of Tb are held in the core, so this is the gap between the other bands, and any 4f level inside it is missed. There is no harder PAW file with that core, so every run has the usual one for Tb."], "values": {"optical_gap_by_G₀W₀_and_the_Bethe–Salpeter_equation_in_eV": 6.42, "energy_of_the_lowest_direct_exciton_by_G₀W₀_and_the_Bethe–Salpeter_equation_in_eV": 6.42, "excess_of_the_least_direct_gap_over_the_band_gap_by_G₀W₀_before_the_exciton_in_eV": 0, "binding_energy_of_the_exciton_that_the_optical_gap_counts_in_eV": 0.74, "band_gap_by_G₀W₀_before_the_exciton_in_eV": 7.16, "is_found_to_have_a_dark_or_weak_lowest_exciton_with_no_bright_line_within_0.4_eV_(counted_as_no_if_its_brightness_isn't_calculated)": false}, "structure": {"cell": {"a": 5.726, "b": 7.915, "c": 5.434}, "sites": [["Tb", "4c", 0.063, 0.25, 0.4802], ["Sc", "4a", 0, 0, 0], ["O", "4c", 0.4464, 0.25, 0.627], ["O", "8d", 0.1945, 0.5664, 0.6919]], "relaxed_in": "r²SCAN", "starting_structure": "a measured one from the Crystallography Open Database"}, "notes_on_the_results": {"notes": ["Band gap by G₀W₀: 7.16 eV, direct, at Γ. Other k-points, in another valley or along a flat band, lie so near an edge in energy that whether the gap is direct is too close to tell. Taken at face value, the conduction band is 0.03 eV higher at the zone-boundary point k = (0.5, 0, 0.5) than at Γ. Here k is in the reciprocal axes of the conventional cell.", "On r²SCAN's bands, all moved by one shift, the equation binds the lowest singlet exciton by 0.74 eV below the least direct gap, with an electronic permittivity of 4.08 in the random-phase approximation, after numerical corrections to the 0.72 and 0.71 eV that meshes of 32 and 72 k-points give. On G₀W₀'s own levels, by a run on a coarse mesh, that becomes 0.74 eV.", "The lowest singlet is bright.", "Optical gap: 6.42 eV, with a numerical error of about 0.08 eV."], "on_the_method": {"uncertainty_of_the_calculation": {"optical gap": "0.08 eV"}}}, "run_times": {"this_calculation": ["G₀W₀@r²SCAN quasiparticle energies with their ground state, 4 runs (20 atoms): from 10 s (2 k-points, 639 bands, 100 eV screening cutoff) to 70 s (16 k-points, 639 bands, 100 eV screening cutoff) on 4 vCPUs (AMD EPYC), summing to 2.1 min.", "G₀W₀@r²SCAN quasiparticle energies with their ground state, 2 runs (20 atoms): 29 s (2 k-points, 2,424 bands, 260 eV screening cutoff) and 69 s (32 k-points, 639 bands, 100 eV screening cutoff) on 16 vCPUs (AMD EPYC).", "r²SCAN single point with band energies (20 atoms, 36 k-points, bands at 6 k-points): 8 s on 4 vCPUs (AMD EPYC).", "r²SCAN single point with band energies, 2 runs (20 atoms, 150 k-points): 5 s (bands at 20 k-points) and 15 s (bands at 53 k-points) on 16 vCPUs (AMD EPYC).", "r²SCAN DFPT permittivity and Born charges with their ground state (20 atoms, 72 k-points): 89 s on 16 vCPUs (AMD EPYC).", "BSE@r²SCAN singlet and triplet excitons with their ground state and RPA screening, 4 runs (20 atoms, 26 valence and 12 conduction bands, 198 empty bands in the screening, 50 eV screening cutoff): from 42 s (24 k-points) to 6.8 min (72 k-points) on 16 vCPUs (Intel Xeon), summing to 9.8 min.", "BSE@r²SCAN singlet and triplet excitons with their ground state and RPA screening (20 atoms, 24 k-points, 36 valence and 47 conduction bands, 645 empty bands in the screening, 110 eV screening cutoff): 2.0 min on 32 vCPUs (AMD EPYC).", "BSE@G₀W₀@r²SCAN singlet exciton with its quasiparticle energies and ground state (20 atoms, 32 k-points, 26 valence and 12 conduction bands, 559 empty bands in the screening, 100 eV screening cutoff): 27 min on 16 vCPUs (Intel Xeon).", "Together these used 12 vCPU-hours."]}}